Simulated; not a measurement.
{"formula": "Sr14Al8Ge3", "space_group": "R-3", "property": "surface energy and band edges", "of": {"face": "(0 0 0 1)", "termination": "half a plane of Sr, with Al at 1.06 Å beneath it as cut"}, "method": {"name": "r²SCAN on a slab, with HSE06 for the band edges that are marked so", "program": "dft", "known_error": "In our tests on ten faces, ionisation energies were on average 0.4 eV off in HSE06 and 0.8 in r²SCAN, and up to 1.1 and 1.7 too low (MgO), and seven faces' affinities 0.3 and 0.4 eV off on average, and up to 0.9 and 1.2; the surface energy is untested."}, "notes": ["The cut leaves half of one plane on each side, and a face that ends in a whole plane can have very different values.", "The slab is bare and stoichiometric. A learned potential (PET-OMat) chose its cut and starting positions, from which r²SCAN relaxed it, with its middle held. A reconstruction may have been missed."], "caution": "Some of these results are doubtful; see the notes after them.", "values": {"surface_energy_J_per_m2": 0.56, "ionisation_energy_eV": 2.66, "electron_affinity_eV": 2.49, "ionisation_energy_hse06_eV": 2.75, "electron_affinity_hse06_eV": 2.47, "gap_at_face_eV": 0.17, "tensile_surface_stress_averaged_over_directions_N_per_m": 0.8, "outer_atoms_move_out_from_slab_middle_A": {"Sr": -0.21}}, "structure": {"cell": {"a": 11.991, "c": 39.967}, "sites": [["Sr", "3a", 0, 0, 0], ["Sr", "3b", 0, 0, 0.5], ["Sr", "6c", 0, 0, 0.0903], ["Sr", "18f", 0.0027, 0.4938, 0.3032], ["Sr", "18f", 0.0117, 0.3705, 0.7856], ["Sr", "18f", 0.0211, 0.7309, 0.7841], ["Sr", "18f", 0.0902, 0.8748, 0.2896], ["Al", "6c", 0, 0, 0.2231], ["Al", "6c", 0, 0, 0.3598], ["Al", "18f", 0.0137, 0.8781, 0.1677], ["Al", "18f", 0.0582, 0.91, 0.4156], ["Ge", "18f", 0.0552, 0.535, 0.6161]], "relaxed_in": "r²SCAN", "starting_structure": "a measured one from the Crystallography Open Database", "slab": {"atoms": 200, "thickness_A": 26.6, "surface_cell": {"a": 11.99, "b": 20.77, "gamma": 90.0}}}, "ground_state": {"method": "r²SCAN", "program": "dft", "energy_above_hull_meV_per_atom": 0, "magnetic_order": "none"}, "notes_on_the_results": {"notes": ["The cut breaks 7.2 Sr–Ge (3.28 to 3.53 Å) and 4.8 Sr–Al (3.60 Å) bonds per nm², besides 8.0 Sr–Sr (3.61 to 4.04 Å) contacts, for the two new faces together.", "Another cut of this face, which the learned potential puts about as low or lower, wasn't calculated to the end or failed a check.", "The remaining notes are on the crystal's structure and ground state.", "In r²SCAN, a gap as narrow as this crystal's is often half the real one, or less."]}, "run_times": {"this_property": ["The learned potential PET-OMat, first guess at the structure, which DFT may not use (50 atoms): 14 s on 4 vCPUs (AMD EPYC).", "The learned potential PET-OMat, screening and relaxations of candidate slabs, 4 runs: from 95 s (at most 128 atoms, 1 face) to 7.5 min (at most 128 atoms, 9 faces) on 16 vCPUs, summing to 15 min.", "r²SCAN single point, 24 runs: from 17 s (50 atoms, 3×3×3 k-mesh) to 6.3 min (100 atoms, 20 k-points, cell with vacuum) on 16 vCPUs (AMD EPYC), summing to 59 min.", "r²SCAN single point, 8 runs (150 atoms, 20 k-points, cell with vacuum): 3.9 to 9.0 min each on 32 vCPUs, summing to 48 min.", "r²SCAN relaxation in a fixed cell, 10 runs (cell with vacuum): from 2.8 min (100 atoms, 4 k-points, 6 steps) to 6.6 min (200 atoms, 4 k-points, 6 steps) on 16 vCPUs (AMD EPYC), summing to 49 min.", "r²SCAN relaxation in a fixed cell, 4 runs (150 atoms, 12 k-points, cell with vacuum): from 4.1 min (4 steps) to 9.2 min (6 steps) on 32 vCPUs (AMD EPYC), summing to 26 min.", "r²SCAN single point with band energies, 2 runs: 12 s (50 atoms, 16 k-points, bands at 1 k-point) and 11 min (200 atoms, 6 k-points, bands at 10 k-points, cell with vacuum) on 16 vCPUs (AMD EPYC).", "r²SCAN single point with band energies, 4 runs (150 atoms, 20 k-points, bands at 14 k-points, cell with vacuum): 9.9 to 11 min each on 32 vCPUs (AMD EPYC), summing to 41 min.", "HSE06 single point with band energies, 2 runs (50 atoms, 4 k-points, bands at 2 k-points): 59 to 62 s each on 32 vCPUs (AMD EPYC).", "HSE06 single point, 5 runs (100 atoms, cell with vacuum): from 5.5 min (2 k-points) to 12 min (4 k-points) on 16 vCPUs (AMD EPYC), summing to 51 min.", "Together these used 112 vCPU-hours.", "These runs were for 6 cuts of its faces together."]}}